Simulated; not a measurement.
{"formula": "BaZn3V2O8(OH)2", "space_group": "R-3m", "property": "point defect", "of": {"defect": "O vacancy", "site": ["O", "18h", 0.1607, 0.8393, 0.562]}, "method": {"name": "r²SCAN supercell at one k-point, searched from several starting structures in PBEsol, corrected for its size, and set against HSE06's band edges", "program": "VASP 6.6.1, with our DFT code for the band edges and the permittivity, and pydefect 0.10.1 for the correction", "known_error": "Seven anion vacancies' levels were 0.6 eV from measured ones on average; formation energies were 0.5 eV off for Schottky and Frenkel pairs, nearly all in halides, and a like calculation of neutral oxygen vacancies was 0.8 eV off."}, "notes": ["Only the nearest neighbours are listed, so longer bonds may be left out. In such a compound of V, HSE06's gap may be too wide as well as too narrow, and the levels' depths err with it. The edges' error also passes into the formation energies of charged states, and of those with a shallow or localised carrier.", "The remaining notes are on the crystal's structure and ground state.", "In our tests on thirteen oxides of pentavalent V, the gap in r²SCAN was from 13% narrower than the measured one to 30% wider, and more often wider."], "caution": "Some of these results are doubtful; see the notes after them.", "values": {"host_band_gap_eV": 4.66, "stable_charges": [2, 1], "further_charges_may_be_stable": true, "transition_levels": [{"charges": "+2/+1", "above_valence_band_eV": 3.07, "below_conduction_band_eV": 1.59}], "formation_energy_with_fermi_level_at_valence_band_top_eV": {"+2": -3.24, "+1": -0.17}, "formation_energy_with_fermi_level_in_mid_gap_eV": 1.42, "growth_for_these_energies": {"favours_the_defect": "most", "chemical_potentials_from_elements_at_0_K_eV": {"O": -2.14}, "in_equilibrium_with": ["H₂ gas at 1000 K and 1 bar", "solid Ba₂ZnV₂O₈ from the Materials Project", "solid ZnO from the Materials Project", "solid Zn₃V₂O₈ from the Materials Project"]}, "opposite_growth": {"chemical_potentials_from_elements_at_0_K_eV": {"O": -1.1}, "in_equilibrium_with": ["O₂ gas at 1000 K and 1 bar"], "adds_to_formation_energy_eV": 1.04}, "unpaired_electrons": {"+2": 0, "+1": 1}, "capture_of_a_carrier": {"charge_before": 1, "captures": "hole", "zero_phonon_line_eV": 3.07, "relaxation_energy_eV": 0.88, "mean_phonon_energy_meV": 78, "huang_rhys_factor": 11.3, "classical_barrier_to_nonradiative_capture_eV": 1.37, "emission_peak_if_radiative_eV": 2.19, "emission_width_at_300_K_eV": 0.65}}, "structure": {"cell": {"a": 5.941, "c": 20.941}, "sites": [["Ba", "3a", 0, 0, 0], ["Zn", "9d", 0.5, 0, 0.5], ["V", "6c", 0, 0, 0.4121], ["O", "6c", 0, 0, 0.2102], ["O", "6c", 0, 0, 0.3326], ["O", "18h", 0.1607, 0.8393, 0.562], ["H", "6c", 0, 0, 0.2577]], "relaxed_in": "r²SCAN", "starting_structure": "a measured one from the Crystallography Open Database"}, "ground_state": {"method": "r²SCAN", "program": "our DFT code", "energy_above_hull_meV_per_atom": 0, "magnetic_order": "none"}, "notes_on_the_results": {"notes": ["By its imaginary polar vibration the perfect crystal would distort at 0 K, and these numbers are for the undistorted form.", "Charges from +2 to −2 were calculated, in a supercell of 72 atoms whose images lie 9.8 Å apart. There, at one mean-value k-point, away from Γ, VASP relaxed twelve defect structures with PBEsol, and then, with r²SCAN, the best at each charge that the defect held. A relaxation stops, often at its first step in the second functional, once it is predicted to gain under 4 meV more in the first or 8 meV in the second, and that gain is counted. One that runs out of steps may have up to 50 meV left. The size correction (after Kumagai and Oba) uses a static permittivity taken as 12 to 54 by axis. In our DFT code's perturbation theory with r²SCAN a polar vibration is imaginary, at 21i cm⁻¹, so the crystal has no static permittivity of its own, and that vibration is taken as real and very soft. Of three sites it is on the one that is lowest at a charge of +2, by 0.01 and 1.62 eV in PBEsol. Its other charges were started only there, and on another site its levels may differ.", "Aligned by the mean electrostatic potential, HSE06's valence-band top lies 0.90 eV below r²SCAN's, and its conduction-band bottom 0.53 eV above r²SCAN's, whose gap is 3.22 eV with the supercell's settings. Unless it is said below, a deep level stays put while those edges move, so its depth changes by that edge's shift.", "At a charge of +2, one O atom nearby moves 1.4 Å, to lie between two empty sites, and then has 2 V at 1.82 to 1.86 Å and 1 Zn at 2.19 Å, while 2 other O atoms move 0.9 to 1.2 Å towards the site. At a charge of +1, with one unpaired electron and 82% of the atoms' spin on two V, one O atom nearby moves 1.5 Å, to lie between two empty sites, and then has 2 V at 1.84 to 1.89 Å and 1 Zn at 2.14 Å, while 2 other O atoms move 0.9 to 1.0 Å towards the site. At a charge of −1, with one unpaired electron and 88% of the atoms' spin on one V, one Zn atom nearby moves 1.1 Å towards the site, and then has 3 O at 2.04 to 2.11 Å.", "At a charge of 0 it or the atoms near it can rearrange, but the best such structure that was found misses being stable by 0.06 eV where it comes nearest: its nearest V (at first 1.74 Å away) moves about 0.05 Å inwards.", "At a charge of +1 the defect can capture a hole from the valence-band top, which frees 3.07 eV. The atoms then move, by 2.8 amu^½ Å in mass-weighted distance, and give 0.88 eV to phonons, so the emission peaks at 2.19 eV. Of that relaxation, 0.41 eV is the correction for the cell's size, mostly for the ions' polarisation beyond it. The motion and its forces are only those within the cell. By the forces that set off that motion, the phonons' mean energy is 78 meV, and so the Huang–Rhys factor is 11. That makes the band 0.61 eV wide at half its height in the cold, and 0.65 eV at 300 K. The two states' parabolas cross 1.4 eV up, which is the classical barrier to capture without light. Any error in HSE06's gap passes into these energies. Stiff modes rule the phonons' mean energy, so the Huang–Rhys factor is a lower bound. In our tests in GaN, this method's emission peaks were 0.15 to 0.9 eV too low.", "At a charge of −1, but for the move of the conduction-band bottom to HSE06's, electrons are bound hardly more deeply than in the perfect crystal, if at all, and may lie on the host. So that charge isn't counted. Whether a charge more negative than +1 is stable isn't known, since that turns on an energy that this method can't give.", "These numbers aren't settled, and are only for information. With the Fermi level at the valence-band top, the formation energy came out at 3.25 eV at a charge of 0, 6.56 eV at −1 and 11.50 eV at −2. Counted from the valence-band top, the runs put the level (+1/−1) at 3.36 eV.", "H₂ and O₂ are taken as no richer than at 1000 K and 1 bar, and all else is at 0 K. With the Fermi level less than 1.62 eV above the valence-band top its energy is below zero, so it would form until it had pushed the Fermi level back."]}, "run_times": {"this_property": ["Our DFT code, r²SCAN single point (18 atoms, 50 k-points): 10 s on 4 vCPUs (AMD EPYC).", "Our DFT code, HSE06 single point with band energies (18 atoms, 25 k-points, bands at 3 k-points): 56 s on 16 vCPUs (AMD EPYC).", "Our DFT code, r²SCAN single point with band energies (18 atoms, 108 k-points, bands at 4 k-points): 11 s on 4 vCPUs (AMD EPYC).", "Our DFT code, r²SCAN DFPT Γ-point phonons, permittivity and Born charges with their ground state (18 atoms, 50 k-points, further k-points of its own for the field's response): 32 s on 16 vCPUs (AMD EPYC).", "pydefect, finite-size charge corrections, 16 runs: 2 to 4 s each on 4 vCPUs (AMD EPYC), summing to 47 s.", "Its runs, timed or not, include those on the perfect crystal, and any on an element, but not those behind its hull of competing phases."]}}